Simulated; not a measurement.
{"formula": "TiFeNi6", "space_group": "P4/mmm", "property": "plasma frequency and Fermi velocity", "method": {"name": "r²SCAN", "program": "The DFT code and BoltzTraP2 26.3.1", "known_error": "In our tests on 28 metals, its plasma frequencies missed the measured ones by 13% in the median and were mostly too high, most of all in the magnets Fe and FeSn, at 1.7 and 2.6 times the measured."}, "notes": ["BoltzTraP2 interpolated the bands from 525 irreducible k-points. The sums over the Fermi surface are at 300 K, without spin–orbit coupling. The plasma frequency is Drude's, unscreened. All electrons are taken to have one mean free path λ, which isn't calculated. Correlations that make electrons heavier are left out.", "These are the figures of the magnetic order that is given, and can change much with that order.", "The remaining notes are on the crystal's structure and ground state.", "r²SCAN puts the magnetic metals Cr, Fe and Co too low in energy beside many of their compounds, so one that has been made can seem unstable, most of all where that element is among its competing phases.", "r²SCAN can give a metal moments that are too large, or that the real one lacks, and can choose the wrong order."], "values": {"plasma_frequency_eV": 3.35, "rms_fermi_velocity_1e5_m_per_s": 2.84, "resistivity_times_mean_free_path_1e-16_ohm_m2": 17.1, "lowest_plasma_frequency_eV": 3.33, "highest_plasma_frequency_eV": 3.4, "resistivity_times_mean_free_path_along_best_axis_1e-16_ohm_m2": 16.0, "resistivity_times_mean_free_path_along_worst_axis_1e-16_ohm_m2": 17.6, "spin_polarisation_of_current_percent": 16}, "structure": {"cell": {"a": 5.018, "c": 3.536}, "sites": [["Ti", "1a", 0, 0, 0], ["Fe", "1c", 0.5, 0.5, 0], ["Ni", "2f", 0, 0.5, 0], ["Ni", "4k", 0.2528, 0.2528, 0.5]], "relaxed_in": "r²SCAN", "starting_structure": "a calculated one from the Alexandria database"}, "ground_state": {"method": "r²SCAN", "program": "dft", "energy_above_hull_meV_per_atom": 36, "magnetic_order": "ferromagnetic"}, "notes_on_the_results": {"notes": ["The plasma frequency is 3.33 eV in the ab plane and 3.40 along c, with a root mean square of 3.35.", "The resistivity times λ is 17.6 × 10⁻¹⁶ Ω m² in the ab plane and 16.0 along c, with a harmonic mean of 17.1.", "The mean plasma frequency is 2.55 eV for the majority spin and 2.18 eV for the minority spin, which add in squares. In these sums the two spins have 0.09 and 0.51 states per eV and atom, with root-mean-square velocities of 5.56 and 2.00 × 10⁵ m/s. With one relaxation time, the current's spin polarisation is 16%, in favour of the majority spin."]}, "run_times": {"this_property": ["r²SCAN single point with band energies, 6 runs (8 atoms, 980 k-points, spin-polarised): from 16 s to 23 s (both of those: bands at 320 k-points) on 16 vCPUs (AMD EPYC), summing to 1.9 min.", "BoltzTraP2, band interpolation and Boltzmann transport, 3 runs (8 atoms, 13 bands): from 14 s (231 irreducible k-points) to 15 s (525 irreducible k-points) on 4 vCPUs (AMD EPYC), summing to 44 s.", "Together these used 34 vCPU-minutes."]}}